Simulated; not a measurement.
{"formula": "Cs2NaBiCl6", "space_group": "Fm-3m", "property": "the band gap in LAK, TASK, mTASK or HLE17, semilocal stand-ins for a hybrid", "method": {"name": "a meta-GGA made for gaps, starting from the crystal as relaxed in r²SCAN+rVV10", "program": "VASP 6.6.1", "settings": {"functional": "LAK"}, "run_in": "LAK", "in_general": "Each meta-GGA is self-consistent on the ground state's structure and magnetic order, without spin–orbit coupling. Against measured gaps, our mean signed errors for s–p semiconductors and for insulators over 4.5 eV were: TASK +0.1 and −0.5 eV, mTASK +0.4 and +0.5, LAK −0.2 and −2.4, HLE17 −0.3 and −1.7, and r²SCAN −0.6 and −2.5. All were low for oxides with empty d shells, and TASK averaged −0.7 in oxides and fluorides. VASP gives the levels, and our own scripts find the band edges. Any check in GPAW calls Libxc through a wrapper of our own for LAK and HLE17, and makes some of its PAW files afresh."}, "structure": {"cell": {"a": 10.767}, "sites": [["Cs", "8c", 0.25, 0.25, 0.25], ["Na", "4a", 0, 0, 0], ["Bi", "4b", 0.5, 0.5, 0.5], ["Cl", "24e", 0.2502, 0, 0]], "relaxed_in": "r²SCAN+rVV10", "starting_structure": "a measured one from the Crystallography Open Database"}, "values": {"band_gap_in_LAK_in_eV": 4.49, "excess_of_the_least_direct_gap_over_the_band_gap_in_LAK_in_eV": 0.16}, "notes_on_the_results": {"notes": ["Band gap in LAK, by VASP, on the structure that r²SCAN+rVV10 gave: 4.49 eV, indirect, from W to L. The least direct gap is 4.65 eV, at L.", "Band gap in r²SCAN+rVV10 itself, by our DFT code in the ground state: 4.18 eV, indirect, from W to L."]}, "run_times": {"this_calculation": ["VASP, LAK ground state and band-edge search (10 atoms, 3×3×3 k-mesh): 2.8 min on 16 vCPUs (AMD EPYC)."]}}